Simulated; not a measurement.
{"formula": "LiMgCrO4", "space_group": "Cmcm", "property": "refractive index and optical absorption", "method": {"name": "r²SCAN+U by independent particles, moved to HSE06's gap, without excitons, local fields, phonons or spin–orbit coupling", "program": "dft", "known_error": "We have no test on magnets, and in our tests on 54 other crystals with direct gaps over 1.2 eV, it missed the refractive index measured below the gap by 3% on average."}, "notes": ["The onsets share the error of HSE06's gap. In our tests on 44 magnetic insulators of 3d metals, HSE06 missed the measured gap, mostly an edge of absorption, by 0.7 eV on average, and was usually too wide.", "The remaining notes are on the crystal's structure and ground state.", "r²SCAN+U can choose the wrong magnetic order, or give one to a crystal that really has none."], "caution": "Some of these results are doubtful; see the notes after them.", "values": {"refractive_index_at_long_wavelengths": 1.96, "electronic_permittivity": 3.84, "refractive_index_at_589_nm": 2.02, "refractive_index_at_589_nm_by_polarisation": {"along a": 1.91, "along b": 2.06, "along c": 2.08}, "birefringence_at_long_wavelengths": 0.147, "birefringence_at_589_nm": 0.164, "abbe_number": null, "onset_of_direct_absorption_at_1_per_μm_eV": 4.06, "onset_above_band_gap_eV": 1.55, "onset_of_direct_absorption_at_10_per_μm_eV": 4.15, "direct_absorption_at_589_nm_per_μm": 0, "efficiency_of_an_ideal_solar_cell_0.5_μm_thick_by_direct_absorption_percent": 2.6}, "structure": {"cell": {"a": 5.559, "b": 8.523, "c": 6.228}, "sites": [["Li", "4c", 0, 0.3468, 0.25], ["Mg", "4a", 0, 0, 0], ["Cr", "4c", 0, 0.6503, 0.25], ["O", "8f", 0, 0.245, 0.526], ["O", "8g", 0.244, 0.52, 0.25]], "relaxed_in": "r²SCAN+U (U = 1 eV on Cr)", "starting_structure": "a calculated one from the Open Quantum Materials Database"}, "ground_state": {"method": "r²SCAN+U", "program": "dft", "energy_above_hull_meV_per_atom": 59, "magnetic_order": "antiferromagnetic"}, "notes_on_the_results": {"notes": ["Every transition is moved up by 1.79 eV, which makes the least direct gap 2.51 eV, as in HSE06. That is also its band gap.", "The transition across r²SCAN+U's least direct gap is forbidden or nearly so: its Kane energy 2|p|²/m is under 0.01 eV. No transition at that point up to 3.0 eV higher has a mean Kane energy of 1 eV.", "Direct absorption that is under 1 per μm, but can still matter in a thick piece, begins at the least direct gap of 2.51 eV.", "Some polarisation reaches 1 per μm at 2.63 eV, but from 2.78 to 4.04 eV none does, and only at 4.13 eV do they all. By axis, it is first reached at 4.12 eV along a, 4.05 eV along b and 2.63 eV along c. In between, the strongest absorption falls back to 0.00 per μm, at 3.25 eV.", "Up to 10 eV, the mean ε₂, smoothed by 0.1 eV, has peaks of 0.87 at 4.2 eV, 2.9 at 5.0 eV, 5.4 at 7.5 eV and 5.3 at 9.2 eV.", "The mean index rises by 0.0533 from 656 to 486 nm, for an Abbe number of 19.1, which doesn't count, since the crystal absorbs at or near those wavelengths.", "Sunlight (AM1.5G) offers 6.1 mA/cm² above the band gap of 2.51 eV, of which a film 500 nm thick on a mirror, with no reflection at its front, absorbs 1.3. With only the radiative loss of a perfect absorber with that gap, a film's efficiency would be 2.6%. That is as uncertain as the absorption near the edge.", "The shift exceeds the gap that it corrects, so the strength of the absorption near the edge is uncertain. Where that absorption is strong, the index is uncertain too, even at long wavelengths. In a magnet one shift for all transitions is crude, and those within an ion's own shell, which colour many such crystals, are missing.", "The order of its spins splits polarisations that the given structure makes alike, so the spread of the onsets is unsure, and the birefringence may owe something to that order.", "A weaker band lies below the main absorption, and the onset at 1 per μm may be either's.", "The remaining notes are on the crystal's structure and ground state.", "In our tests on oxides of tetravalent or pentavalent Cr, so narrow a gap in r²SCAN with a U was typically a quarter of HSE06's. So it may be several times too narrow, though the only one that we could set against measurement was too wide."]}, "run_times": {"this_property": ["HSE06 single point with band energies (28 atoms, 24 k-points, bands at 4 k-points, spin-polarised): 70 s on 16 vCPUs (Intel Xeon).", "r²SCAN+U single point with independent-particle optics (28 atoms, 144 k-points, 72-point k-mesh for the optics, 193 bands, k·p interpolation between the k-points, spin-polarised): 97 s on 16 vCPUs (Intel Xeon).", "r²SCAN+U single point with independent-particle optics (28 atoms, 144 k-points, 1 k-point for the optics, 55 empty bands, spin-polarised): 31 s on 16 vCPUs (Intel Xeon).", "Together these used 53 vCPU-minutes."]}}